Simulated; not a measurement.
{"material": "amorphous Si₀.₉Y₀.₁O₁.₉₅ on Ge", "family": "amorphous insulators on silicon, germanium and other cubic channels", "design": {"channel": "Ge", "host": "Si", "guest": "Y", "share": 0.1, "nitrogen": 0}, "what": "one cell of amorphous Si₀.₉Y₀.₁O₁.₉₅", "formula": "Y4O76Si35", "method": "Quenched from the melt with the learned potential PET-MAD, which also gave the vibrations, and relaxed with its cell in r²SCAN (our DFT code). The gap with vibrations is from one snapshot, so its difference from the gap at rest is noisy. A gap is at Γ. It passes over one filled level for every 20 anions, and up to as many empty ones that are spread over fewer than ten atoms. The optical permittivity is from r²SCAN in VASP.", "check_against_measurements": {"summary": "This method failed its check, against internal photoemission from one group on 12 channels and photoemission from seven groups on silicon. Between channels, a change in the insulator's conduction edge over the channel's valence edge was 0.68 eV off (root mean square), where 0.5 was allowed and predicting no change gives 0.70. A change of insulator was 0.69 eV off for electrons, against 0.64, and 0.87 for holes, against 0.92. Without silica, both were about twice as far off as predicting no change. Against internal photoemission, the conduction edges of insulators other than silica lay 0.5 eV too low on silicon, on average, and 0.5 eV too high on germanium. Barriers for holes were 0.7 eV too high on average, and Al₂O₃'s and HfO₂'s on silicon 0.9 to 2.3 eV too high. Nine of the alloy channels weren't compared, SiGe among them. The channel's gap, which the barrier for electrons subtracts, is unchecked, as are the density, the permittivity and the bonds.", "properties": {}}, "caveats": ["By our own rule, a cell is partly crystallised if its cations' strongest Bragg peak is over half a perfect crystal's. Glassy ones have 0.15 to 0.4 of it, and some lie between.", "The hybrid's gaps of these glasses can miss those of real films by about 2 eV either way. Silica's is 9.9 eV against a measured 8.9 (Afanas'ev and Stesmans, 2000)."], "quench_ps": 13.8, "partly_crystallised": false, "density_g_cm3": 2.39, "optical_permittivity_zz": 2.216, "gap_ev": {"r2scan": 5.631, "hse06": 6.638, "dielectric_dependent_pbe0": 9.365, "dielectric_dependent_pbe0_with_vibrations": 9.128}, "cations": {"Si": {"anions_around": 4.0, "median_bond_angstrom": 1.619}, "Y": {"anions_around": 5.75, "median_bond_angstrom": 2.304}}, "largest_force_left_ev_angstrom": 0.044, "structure_from_learned_potential": {"lattice_angstrom": [[12.122, 0.0, 0.0], [0.0, 12.122, 0.0], [0.0, 0.0, 12.122]], "sites_fractional": [["O", 0.2462, 0.7739, 0.5898], ["O", 0.3855, 0.1494, 0.7437], ["O", 0.3914, 0.5347, 0.6003], ["O", 0.7483, 0.0949, 0.6585], ["Si", 0.4355, 0.0921, 0.8556], ["Si", 0.8242, 0.0101, 0.7276], ["Si", 0.3517, 0.5061, 0.4754], ["Si", 0.5203, 0.7885, 0.5162], ["O", 0.2195, 0.1805, 0.4644], ["O", 0.8987, 0.7625, 0.7482], ["O", 0.8991, 0.2566, 0.0763], ["Si", 0.2572, 0.8865, 0.2878], ["O", 0.2878, 0.9057, 0.7603], ["O", 0.2785, 0.6512, 0.1061], ["Si", 0.6079, 0.6208, 0.8441], ["Si", 0.8502, 0.7857, 0.0616], ["Si", 0.4291, 0.4906, 0.7188], ["O", 0.4898, 0.7959, 0.6427], ["O", 0.6948, 0.2882, 0.5841], ["Si", 0.3348, 0.4196, 0.9188], ["O", 0.5018, 0.0431, 0.3055], ["Si", 0.4963, 0.939, 0.2196], ["O", 0.0784, 0.2942, 0.1938], ["Si", 0.4788, 0.5129, 0.2581], ["O", 0.032, 0.0929, 0.1037], ["O", 0.2521, 0.4585, 0.0149], ["Si", 0.9931, 0.428, 0.4725], ["O", 0.5919, 0.2738, 0.0918], ["O", 0.5079, 0.6264, 0.1985], ["O", 0.2887, 0.3088, 0.8597], ["O", 0.7524, 0.4105, 0.1273], ["O", 0.8271, 0.6548, 0.531], ["O", 0.8385, 0.6875, 0.1525], ["Si", 0.7109, 0.1613, 0.5487], ["O", 0.3435, 0.5143, 0.8214], ["O", 0.6866, 0.4958, 0.5297], ["O", 0.0211, 0.5531, 0.513], ["O", 0.7468, 0.9127, 0.7838], ["O", 0.9607, 0.4603, 0.1201], ["Si", 0.7389, 0.9118, 0.2367], ["Si", 0.5144, 0.0307, 0.4406], ["Si", 0.2111, 0.2992, 0.5226], ["O", 0.1882, 0.8794, 0.1768], ["Y", 0.9795, 0.9975, 0.9726], ["O", 0.8052, 0.8258, 0.3143], ["O", 0.9197, 0.1739, 0.2756], ["O", 0.4949, 0.1858, 0.927], ["O", 0.5139, 0.9922, 0.8261], ["Si", 0.7954, 0.1557, 0.318], ["O", 0.8991, 0.056, 0.8263], ["Si", 0.264, 0.5203, 0.1343], ["Si", 0.6575, 0.3384, 0.1885], ["O", 0.7507, 0.0375, 0.2737], ["O", 0.7942, 0.7626, 0.9428], ["O", 0.2975, 0.3846, 0.4672], ["O", 0.1393, 0.9276, 0.9322], ["O", 0.4114, 0.7487, 0.45], ["O", 0.6168, 0.7004, 0.4941], ["Si", 0.3372, 0.2723, 0.7393], ["Si", 0.9521, 0.6628, 0.4836], ["O", 0.713, 0.2518, 0.2742], ["Y", 0.4453, 0.745, 0.0854], ["O", 0.6771, 0.7133, 0.7734], ["Si", 0.782, 0.7871, 0.8111], ["O", 0.9885, 0.4293, 0.3383], ["O", 0.8542, 0.4079, 0.9308], ["O", 0.9485, 0.6747, 0.3494], ["O", 0.4526, 0.5184, 0.3905], ["Si", 0.8315, 0.6968, 0.287], ["O", 0.8778, 0.3938, 0.5309], ["O", 0.151, 0.5036, 0.2045], ["O", 0.5269, 0.6923, 0.9232], ["Si", 0.7435, 0.4234, 0.8572], ["Si", 0.2073, 0.8844, 0.6524], ["O", 0.088, 0.8661, 0.7095], ["O", 0.5968, 0.1186, 0.4953], ["Si", 0.969, 0.8347, 0.6572], ["O", 0.802, 0.153, 0.4511], ["O", 0.5424, 0.5508, 0.7515], ["O", 0.4385, 0.357, 0.7106], ["O", 0.4837, 0.9277, 0.0897], ["Si", 0.7127, 0.6139, 0.4735], ["Si", 0.7597, 0.4032, 0.5943], ["Y", 0.4711, 0.8298, 0.8045], ["Si", 0.0461, 0.4224, 0.2173], ["Si", 0.5506, 0.2975, 0.9676], ["Si", 0.9872, 0.2, 0.1629], ["O", 0.3886, 0.8628, 0.2597], ["O", 0.5587, 0.9081, 0.4686], ["O", 0.7935, 0.8988, 0.1116], ["O", 0.2147, 0.7923, 0.3732], ["Si", 0.2651, 0.0566, 0.4701], ["O", 0.325, 0.0474, 0.9215], ["O", 0.0013, 0.7693, 0.5455], ["Si", 0.2818, 0.7283, 0.4684], ["O", 0.2421, 0.0035, 0.3503], ["O", 0.4592, 0.397, 0.9657], ["O", 0.3645, 0.4664, 0.2015], ["O", 0.8997, 0.9457, 0.6345], ["O", 0.2389, 0.2845, 0.6518], ["Si", 0.2653, 0.9329, 0.8943], ["O", 0.977, 0.8175, 0.0365], ["O", 0.3211, 0.8221, 0.949], ["O", 0.6534, 0.3291, 0.8869], ["O", 0.3953, 0.0523, 0.4959], ["Y", 0.1563, 0.7776, 0.0485], ["O", 0.7415, 0.6127, 0.3405], ["O", 0.6934, 0.5396, 0.9029], ["Si", 0.8657, 0.3854, 0.0621], ["O", 0.2053, 0.9883, 0.5695], ["O", 0.2571, 0.5984, 0.4527], ["O", 0.5743, 0.4197, 0.2505], ["O", 0.7726, 0.4293, 0.7265], ["O", 0.6125, 0.8714, 0.2415], ["O", 0.087, 0.3442, 0.5124]]}, "structure_after_r2scan": {"lattice_angstrom": [[12.325, 0.04, 0.199], [0.04, 12.333, 0.087], [0.199, 0.087, 11.679]], "sites_fractional": [["O", 0.2334, 0.7816, 0.5932], ["O", 0.3825, 0.1625, 0.744], ["O", 0.3642, 0.5448, 0.6111], ["O", 0.7358, 0.0836, 0.6617], ["Si", 0.4397, 0.1028, 0.8519], ["Si", 0.8112, 0.9953, 0.7236], ["Si", 0.3389, 0.517, 0.4794], ["Si", 0.524, 0.7938, 0.5383], ["O", 0.2323, 0.1905, 0.4527], ["O", 0.9075, 0.7639, 0.7547], ["O", 0.8951, 0.2628, 0.0729], ["Si", 0.2731, 0.8955, 0.2736], ["O", 0.2797, 0.9256, 0.7463], ["O", 0.2739, 0.6453, 0.1108], ["Si", 0.6028, 0.6165, 0.837], ["Si", 0.8604, 0.7852, 0.0593], ["Si", 0.4212, 0.4994, 0.7227], ["O", 0.5061, 0.8137, 0.6719], ["O", 0.6866, 0.2806, 0.5834], ["Si", 0.3348, 0.4174, 0.9317], ["O", 0.515, 0.0317, 0.2878], ["Si", 0.516, 0.9287, 0.1991], ["O", 0.073, 0.2967, 0.1856], ["Si", 0.4745, 0.5098, 0.2658], ["O", 0.0304, 0.1011, 0.0886], ["O", 0.2497, 0.45, 0.0313], ["Si", 0.9855, 0.4184, 0.4767], ["O", 0.5897, 0.2707, 0.1043], ["O", 0.5041, 0.6176, 0.195], ["O", 0.2856, 0.3155, 0.8653], ["O", 0.7479, 0.4099, 0.1364], ["O", 0.8233, 0.6473, 0.5435], ["O", 0.8447, 0.6909, 0.1554], ["Si", 0.7042, 0.1547, 0.5494], ["O", 0.347, 0.5183, 0.8393], ["O", 0.6845, 0.4908, 0.5255], ["O", 0.0117, 0.5403, 0.5211], ["O", 0.7336, 0.8932, 0.7818], ["O", 0.9554, 0.4617, 0.1165], ["Si", 0.7519, 0.9136, 0.2363], ["Si", 0.5195, 0.0254, 0.4298], ["Si", 0.2074, 0.3032, 0.518], ["O", 0.2019, 0.878, 0.1653], ["Y", 0.9886, 0.9926, 0.9645], ["O", 0.8139, 0.8297, 0.3204], ["O", 0.9192, 0.1728, 0.2724], ["O", 0.4789, 0.189, 0.9433], ["O", 0.5378, 0.0314, 0.806], ["Si", 0.7969, 0.1536, 0.3185], ["O", 0.8851, 0.031, 0.8255], ["Si", 0.2583, 0.5182, 0.1484], ["Si", 0.654, 0.3366, 0.1994], ["O", 0.7556, 0.0378, 0.2715], ["O", 0.7917, 0.757, 0.9484], ["O", 0.2811, 0.401, 0.4653], ["O", 0.1497, 0.9299, 0.9301], ["O", 0.4157, 0.7536, 0.4765], ["O", 0.616, 0.7005, 0.5171], ["Si", 0.3331, 0.2821, 0.7389], ["Si", 0.9478, 0.6516, 0.4926], ["O", 0.7122, 0.249, 0.283], ["Y", 0.4382, 0.7322, 0.0796], ["O", 0.6947, 0.6925, 0.7695], ["Si", 0.7872, 0.7725, 0.8113], ["O", 0.976, 0.4233, 0.3388], ["O", 0.841, 0.4132, 0.9293], ["O", 0.9451, 0.6677, 0.354], ["O", 0.4498, 0.5236, 0.4032], ["Si", 0.8328, 0.701, 0.2938], ["O", 0.8708, 0.3814, 0.5347], ["O", 0.1419, 0.5012, 0.2153], ["O", 0.5331, 0.6965, 0.919], ["Si", 0.7288, 0.4174, 0.8611], ["Si", 0.201, 0.8989, 0.6433], ["O", 0.0776, 0.8886, 0.6969], ["O", 0.5986, 0.1127, 0.4851], ["Si", 0.9679, 0.8361, 0.6517], ["O", 0.8036, 0.1465, 0.4559], ["O", 0.5359, 0.5574, 0.739], ["O", 0.4307, 0.3682, 0.7071], ["O", 0.5133, 0.9073, 0.0629], ["Si", 0.709, 0.615, 0.485], ["Si", 0.7497, 0.3944, 0.5917], ["Y", 0.5459, 0.8673, 0.8324], ["Si", 0.0389, 0.4212, 0.2149], ["Si", 0.5437, 0.2937, 0.979], ["Si", 0.9849, 0.204, 0.1539], ["O", 0.4022, 0.8627, 0.2396], ["O", 0.5593, 0.9058, 0.4697], ["O", 0.815, 0.9022, 0.1088], ["O", 0.2354, 0.8107, 0.3727], ["Si", 0.2735, 0.0658, 0.452], ["O", 0.3467, 0.0301, 0.9195], ["O", 0.0011, 0.7569, 0.548], ["Si", 0.2865, 0.7395, 0.4736], ["O", 0.2607, 0.0167, 0.3249], ["O", 0.4558, 0.3936, 0.979], ["O", 0.357, 0.4681, 0.2193], ["O", 0.8825, 0.9321, 0.6229], ["O", 0.2356, 0.2879, 0.6514], ["Si", 0.2748, 0.9281, 0.8852], ["O", 0.9846, 0.8103, 0.0217], ["O", 0.3218, 0.816, 0.9423], ["O", 0.6466, 0.3183, 0.8916], ["O", 0.3999, 0.0546, 0.4817], ["Y", 0.1622, 0.7739, 0.0399], ["O", 0.7366, 0.6249, 0.3468], ["O", 0.6675, 0.5259, 0.9071], ["Si", 0.8597, 0.3889, 0.0636], ["O", 0.2048, 0.9949, 0.5475], ["O", 0.2567, 0.615, 0.4458], ["O", 0.5675, 0.4154, 0.262], ["O", 0.7582, 0.4239, 0.7259], ["O", 0.6299, 0.8681, 0.2321], ["O", 0.0806, 0.3352, 0.5114]]}, "run_times": ["r²SCAN and HSE06 on the channel's crystal in our DFT code (8 atoms): 44 s on 16 vCPUs (Intel Xeon).", "melt, quench and vibrations of the glass with PET-MAD, 6 runs (115 atoms): 2,351 to 2,452 s each on 4 vCPUs (AMD EPYC).", "r²SCAN relaxation of the glass in our DFT code, 6 runs (115 atoms): 103 to 440 s each on 16 vCPUs (AMD EPYC).", "levels of the glass in our DFT code, once with HSE06 and twice with dielectric-dependent PBE0, 6 runs (115 atoms): 226 to 365 s each on 16 vCPUs (AMD EPYC).", "melt and quench of the insulator on the channel with PET-MAD, 10 runs (237 atoms): 557 to 1,557 s each on 16 vCPUs (AMD EPYC, Intel Xeon).", "r²SCAN relaxation of the stack in our DFT code, 10 runs (237 atoms): 223 to 497 s each on 16 vCPUs (AMD EPYC, Intel Xeon)."]}